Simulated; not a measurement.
{"formula": "Ti5Ta2FeCo2", "space_group": "P4/mbm", "property": "Bader charges", "method": {"name": "r²SCAN, with Bader's analysis of the density", "program": "our DFT code", "known_error": "In our tests on over 100 crystals, our DFT code's and VASP's mean charges of an element differed by 0.01 e in the median, and by about 0.3 e at most, in perchlorates, where our DFT code's match a calculation with all the electrons."}, "notes": ["Sites are numbered by element in the order of the structure's list, and are given only where an element's atoms differ by 0.05 e or more.", "A Bader charge is not an oxidation state: in a salt it's usually smaller, and in an alloy it also counts how the atoms share the space.", "Our own script averages the atoms' charges, and gives any maximum of the density on a bond between two like atoms of a non-metal or metalloid to those atoms.", "Electrons between the atoms, as in an electride, count as an atom's unless the density has a maximum there.", "The values leave out spin–orbit coupling.", "The remaining notes are on the crystal's structure and ground state.", "r²SCAN puts the magnetic metals Cr, Fe and Co too low in energy beside many of their compounds, so one that has been made can seem unstable, most of all where that element is among its competing phases.", "r²SCAN can give a metal moments that are too large, or that the real one lacks, and can choose the wrong order."], "values": {"mean_charges_e": {"Ti": 1.14, "Ta": -0.2, "Fe": -1.7, "Co": -1.81}, "charges_of_unlike_sites_e": {"Ti1": 1.19, "Ti2": 1.13}, "mean_basin_volumes_Å3": {"Ti": 10.7, "Ta": 21.4, "Fe": 19.2, "Co": 17.5}}, "structure": {"cell": {"a": 10.044, "c": 2.984}, "sites": [["Ti", "2c", 0, 0.5, 0.5], ["Ti", "8j", 0.0553, 0.1982, 0.5], ["Ta", "4g", 0.1784, 0.6784, 0], ["Fe", "2a", 0, 0, 0], ["Co", "4g", 0.3695, 0.8695, 0]], "relaxed_in": "r²SCAN", "starting_structure": "a calculated one from the Alexandria database"}, "ground_state": {"method": "r²SCAN", "program": "our DFT code", "energy_above_hull_meV_per_atom": 111, "magnetic_order": "ferromagnetic"}, "run_times": {"this_property": ["Our DFT code, r²SCAN single point with Bader charges (20 atoms, 288 k-points, spin-polarised): 5.4 min on 16 vCPUs (Intel Xeon)."]}}